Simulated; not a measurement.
{"formula": "BaCaSiS4", "space_group": "P2_1/m", "property": "surface energy and band edges", "of": {"face": "(0 1 0)", "termination": "half a plane of S, with BaCaSiS2 at 1.66 Å beneath it as cut"}, "method": {"name": "r²SCAN+rVV10 on a slab, with HSE06 for the band edges that are marked so", "program": "dft", "known_error": "In our tests on ten faces, ionisation energies were on average 0.4 eV off in HSE06 and 0.8 in r²SCAN, and up to 1.1 and 1.7 too low (MgO), and seven faces' affinities 0.3 and 0.4 eV off on average, and up to 0.9 and 1.2; the surface energy is untested."}, "notes": ["The cut leaves half of one plane on each side, and a face that ends in a whole plane can have very different values.", "The cut breaks 7.8 Ba–S (3.20 to 3.44 Å) and 3.9 Ca–S (2.90 Å) bonds per nm², besides 3.9 Ca–S (3.51 Å) contacts, for the two new faces together.", "The slab is bare and stoichiometric. A learned potential (PET-OMat) chose its cut and starting positions, from which r²SCAN+rVV10 relaxed it, with its middle held. A reconstruction may have been missed.", "The remaining notes are on the crystal's structure and ground state.", "The gap in r²SCAN+rVV10 is typically 20 to 30% too narrow, by our tests."], "values": {"surface_energy_J_per_m2": 0.47, "ionisation_energy_eV": 6.26, "electron_affinity_eV": 3.26, "ionisation_energy_hse06_eV": 6.62, "electron_affinity_hse06_eV": 3.0, "gap_at_face_eV": 2.99, "tensile_surface_stress_averaged_over_directions_N_per_m": 0.1, "outer_atoms_move_out_from_slab_middle_A": {"S": -0.15}}, "structure": {"cell": {"a": 6.485, "b": 6.642, "c": 8.358, "beta": 108.11}, "sites": [["Ba", "2e", 0.2291, 0.25, 0.43], ["Ca", "2e", 0.2722, 0.25, 0.9484], ["Si", "2e", 0.7169, 0.25, 0.8149], ["S", "2e", 0.9057, 0.25, 0.6468], ["S", "2e", 0.909, 0.25, 0.0683], ["S", "4f", 0.4973, 0.5001, 0.2345]], "relaxed_in": "r²SCAN+rVV10", "starting_structure": "a calculated one from the Alexandria database", "slab": {"atoms": 42, "thickness_A": 19.9, "surface_cell": {"a": 6.48, "b": 8.36, "gamma": 71.9}}}, "ground_state": {"method": "r²SCAN+rVV10", "program": "dft", "energy_above_hull_meV_per_atom": 0, "magnetic_order": "none"}, "run_times": {"this_property": ["The learned potential PET-OMat, first guess at the structure, which DFT may not use (14 atoms): 11 s on 4 vCPUs (AMD EPYC).", "The learned potential PET-OMat, screening and relaxations of candidate slabs, 3 runs (at most 128 atoms): from 48 s (1 face) to 5.8 min (13 faces) on 16 vCPUs (AMD EPYC), summing to 7.7 min.", "r²SCAN+rVV10 relaxation in a fixed cell, 6 runs (cell with vacuum): from 14 s (28 atoms, 6 k-points, 5 steps) to 22 s (42 atoms, 9 k-points, 5 steps) on 16 vCPUs (AMD EPYC), summing to 1.9 min.", "r²SCAN+rVV10 single point, 6 runs (cell with vacuum): from 12 s (28 atoms, 12 k-points) to 23 s (42 atoms, 16 k-points) on 16 vCPUs (AMD EPYC), summing to 96 s.", "r²SCAN+rVV10 single point, 6 runs: from 14 s (14 atoms, 48 k-points) to 24 s (14 atoms, 4×4×4 k-mesh) on 4 vCPUs (AMD EPYC), summing to 1.8 min.", "r²SCAN+rVV10 single point with band energies, 3 runs (42 atoms, cell with vacuum): from 37 s (16 k-points, bands at 16 k-points) to 49 s (12 k-points, bands at 20 k-points) on 16 vCPUs, summing to 2.1 min.", "r²SCAN+rVV10 single point with band energies, 2 runs (14 atoms, bands at 1 k-point): 10 s (30 k-points) and 10 s (24 k-points) on 4 vCPUs (AMD EPYC).", "HSE06 single point with band energies (14 atoms, 30 k-points, bands at 2 k-points): 21 s on 16 vCPUs (AMD EPYC).", "HSE06 single point, 3 runs (28 atoms, 4 k-points, cell with vacuum): 21 to 26 s each on 16 vCPUs (AMD EPYC), summing to 70 s.", "Together these used 4.1 vCPU-hours.", "These runs were for 3 cuts of its faces together."]}}